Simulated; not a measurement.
{"formula": "AgCuPtF6", "space_group": "P4_2nm", "property": "spin–orbit splittings at the band edges", "method": {"name": "r²SCAN with spin–orbit coupling", "program": "dft", "known_error": "In our tests on 11 semiconductors with no atom heavier than tellurium, r²SCAN's split-off energies were typically 5% under the measured ones (in Carrier and Wei, arXiv:cond-mat/0403409), while its gaps are usually too narrow, and its spin splittings have had only one test against measurement (Sakano et al., arXiv:1205.3005)."}, "notes": ["The bands, and so the gap, were made self-consistent with spin–orbit coupling, with no atom moved.", "Coordinates of k are in the reciprocal axes of the conventional cell.", "The remaining notes are on the crystal's structure and ground state.", "r²SCAN puts Cu's and Ag's filled d levels too high, so such a compound's gap is typically 1 to 2 eV too narrow, and can close."], "values": {"r²SCAN_gap_without_the_coupling_eV": 0.59, "r²SCAN_gap_with_the_coupling_eV": 0.6, "valence_top_at": "near k = (0.21, 0.19, 0.04)", "conduction_bottom_at": "A", "valence_spin_splitting_meV": 12, "conduction_spin_splitting_meV": 0, "conduction_spin_splitting_coefficient_α_eV_Å": "under 0.05"}, "structure": {"cell": {"a": 4.989, "c": 9.993}, "sites": [["Ag", "2a", 0, 0, 0], ["Cu", "2a", 0, 0, 0.3258], ["Pt", "2a", 0, 0, 0.6675], ["F", "4c", 0.1749, 0.1749, 0.5103], ["F", "4c", 0.2057, 0.2057, 0.8068], ["F", "4c", 0.217, 0.217, 0.1819]], "relaxed_in": "r²SCAN", "starting_structure": "a calculated one from the Alexandria database"}, "ground_state": {"method": "r²SCAN", "program": "dft", "energy_above_hull_meV_per_atom": 119, "magnetic_order": "none"}, "notes_on_the_results": {"notes": ["Without the coupling, neither edge is a threefold level that lies clear of the other bands, so no split-off energy is given.", "Spins at the valence edge: the band's two branches lie 12 meV apart. The edge is a valley away from the k-points at which time reversal makes them meet, so it has no linear coefficient. Of such points the band comes nearest to the edge at A, 43 meV lower, near which its branches part by 2αk, with α of 0.06 eV Å across [0 0 1] and next to nothing along it.", "Spins at the conduction edge: the band's two branches lie within 1 meV of each other. Near A they have no splitting that is linear in k, or one with a coefficient under 0.05 eV Å. The fit gives about 0.027, which is too small to be resolved here."]}, "run_times": {"this_property": ["r²SCAN+SOC single point with band energies (18 atoms, 64 k-points, with a search for the band edges over many further k-points): 55 s on 16 vCPUs (AMD EPYC)."]}}